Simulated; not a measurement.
{"formula": "Sm4GaSbS9", "space_group": "Aea2", "property": "relaxed structure and ground state", "method": {"name": "r²SCAN", "program": "VASP 6.6.1", "in_general": "The crystal is relaxed with density functional theory in VASP, a plane-wave PAW code, using r²SCAN, a meta-GGA functional, with spin. DFT starts from a learned potential's guess (PET-MAD or PET-OMat) where that lies near the starting structure, and from the starting structure too where the guess goes far. A few collinear magnetic orders are tried wherever a moment survives, and the relaxation keeps the starting symmetry unless such an order lowers it. All this is at 0 K, for perfectly ordered crystals, without zero-point energy, spin–orbit coupling, a Hubbard U or long-range dispersion forces. VASP gives the energies, forces and stresses, and our own optimiser moves the atoms and the cell, with the stress corrected for the finite cutoff.", "caveats": ["Sm's empty 4f level may really lie below the conduction band, and narrow the gap.", "Holding 4f in the core leaves false steps in formation energy. Beyond La's own error against measurement, our sesquioxides in plain r²SCAN are bound too weakly by 0.4 eV for each Pr, 0.2 for Nd and 0.1 for Sm, Gd or Lu, and too strongly by 0.1 for Tb to Er and 0.25 for Tm.", "The steps are smaller in halides and alloys. The energy above competing phases mostly cancels these steps. A frozen 4f shell overstates the lanthanides' contraction. In our r²SCAN tests against measured cells, insulators' volumes were typically 2% too large with Pr or Nd and 1 to 2% too small with Dy to Tm, against 0.5% too large with Y, La or Lu.", "Our PAW files hold the 4f electrons of Sm in the core, as those of a trivalent ion, so its 4f moments and levels are left out unless a method treats that shell by name."]}, "notes": ["Sm is calculated as trivalent, with its 4f electrons held in the core, so their moment and levels are left out."], "structure": {"cell": {"a": 13.704, "b": 14.097, "c": 14.343}, "sites": [["Sm", "8b", 0.0998, 0.1725, 0], ["Sm", "8b", 0.1043, 0.1107, 0.4497], ["Sm", "8b", 0.1836, 0.1665, 0.7178], ["Sm", "8b", 0.1866, 0.3911, 0.4904], ["Ga", "8b", 0.0917, 0.3959, 0.227], ["Sb", "8b", 0.1137, 0.422, 0.7635], ["S", "4a", 0, 0, 0.0066], ["S", "4a", 0, 0, 0.6373], ["S", "8b", 0.0081, 0.192, 0.8201], ["S", "8b", 0.0694, 0.2534, 0.5749], ["S", "8b", 0.0805, 0.0927, 0.2531], ["S", "8b", 0.1, 0.4096, 0.934], ["S", "8b", 0.1882, 0.3032, 0.1327], ["S", "8b", 0.1986, 0.4865, 0.3133], ["S", "8b", 0.2455, 0.2332, 0.3854], ["S", "8b", 0.2474, 0.0583, 0.0701]], "relaxed_in": "r²SCAN", "starting_structure": "a measured one from the Crystallography Open Database", "before_relaxation": {"space_group": "Aea2", "cell": {"a": 13.64, "b": 13.983, "c": 14.166}, "sites": [["Sm", "8b", 0.101, 0.1722, 0], ["Sm", "8b", 0.1038, 0.1119, 0.4441], ["Sm", "8b", 0.1811, 0.1655, 0.7157], ["Sm", "8b", 0.1855, 0.391, 0.4881], ["Ga", "8b", 0.0925, 0.395, 0.2263], ["Sb", "8b", 0.1131, 0.421, 0.7585], ["S", "4a", 0, 0, 0.0058], ["S", "4a", 0, 0, 0.6374], ["S", "8b", 0.0054, 0.195, 0.8206], ["S", "8b", 0.068, 0.2527, 0.5737], ["S", "8b", 0.0819, 0.0933, 0.2454], ["S", "8b", 0.0998, 0.4109, 0.9306], ["S", "8b", 0.1901, 0.3033, 0.1315], ["S", "8b", 0.1982, 0.4878, 0.3125], ["S", "8b", 0.2464, 0.2344, 0.3826], ["S", "8b", 0.2498, 0.0571, 0.0682]]}}, "values": {"volume_Å3_per_atom": 23.09, "density_g_per_cm3": 5.19, "band_gap_eV": 2.57, "least_direct_gap_eV": 2.61, "magnetic_order_without_4f_moments": "none"}, "measured": ["Measured at an unlisted temperature: a = 13.640 Å, b = 13.983 Å and c = 14.166 Å (Chen et al., Journal of the American Chemical Society, 2011; COD 4105840). The relaxed volume is 2.5% larger. In the measured cell, the relaxed fractional coordinates put every atom within 0.08 Å of its measured place."], "notes_on_the_results": {"notes": ["Relaxed Sm₄GaSbS₉: space group Aea2, 60 atoms in the primitive cell, 23.09 Å³ per atom, 5.19 g/cm³", "Neighbours: Sm1 has 7 S (6 at 2.76 to 2.91 and 1 at 3.47 Å) [1 more S at 3.81 Å]. Sm2 has 7 S (6 at 2.74 to 2.85 and 1 at 3.42 Å) [2 more S at 3.68 to 3.77 Å]. Sm3 has 8 S (6 at 2.76 to 2.89 and 2 at 3.43 to 3.63 Å). Sm4 has 7 S at 2.75 to 3.04 Å [1 more S at 3.80 Å]. Ga has 4 S (1 at 2.28, 2 at 2.30 and 1 at 2.32 Å) [GaS₄ tetrahedron, angles 105 to 112°]. Sb has 4 S at 2.45 to 2.82 Å [SbS₄, all to one side, with angles of 81 to 161°]. S1 has 4 Sm (2 at 2.79 and 2 at 2.99 Å). S2 has 2 Ga at 2.32 Å (113° apart) and 4 Sm (2 at 3.42 and 2 at 3.63 Å). S3 has 1 Ga at 2.28 Å and 2 Sm at 2.84 and 2.88 Å. S4, S9 and S10 have 4 Sm at 2.74 to 2.85 Å. S5 has 2 Sb at 2.45 and 2.67 Å and 2 Sm at 2.85 and 3.43 Å. S6 has 1 Sb at 2.46 Å and 4 Sm (3 at 2.82 to 3.04 and 1 at 3.47 Å). S7 has 1 Ga at 2.30 Å and 3 Sm (1 at 2.88, 1 at 2.91 and 1 at 2.94 Å). S8 has 1 Ga at 2.30 Å, 1 Sb at 2.82 Å and 2 Sm at 2.88 and 2.89 Å. The shortest Sm–Sb distance is 3.77 Å, Sb–Sb 3.82 Å, Ga–Ga 3.86 Å and Sm–Ga 3.88 Å.", "Formation energy: −1.811 eV per atom, from rhombohedral Sm (space group R-3m), α-Ga (space group Cmce), rhombohedral Sb (space group R-3m) and orthorhombic S₈ (space group Fddd).", "Holding 4f in the core leaves false steps in formation energy. Beyond La's own error against measurement, our sesquioxides in plain r²SCAN are bound too weakly by 0.4 eV for each Pr, 0.2 for Nd and 0.1 for Sm, Gd or Lu, and too strongly by 0.1 for Tb to Er and 0.25 for Tm. The steps are smaller in halides and alloys. The energy above competing phases mostly cancels these steps. A frozen 4f shell overstates the lanthanides' contraction. In our r²SCAN tests against measured cells, insulators' volumes were typically 2% too large with Pr or Nd and 1 to 2% too small with Dy to Tm, against 0.5% too large with Y, La or Lu. Sm's empty 4f level may really lie below the conduction band, and narrow the gap.", "Magnetism: no moments survive from a start with parallel spins. Sm's 4f moment is left out, since its 4f electrons are held in the core.", "Band gap (r²SCAN): 2.57 eV, indirect, from a point near k = (0.33, 0, 0) to the zone-boundary point k = (0, 0, 1). The least direct gap is 2.61 eV, at the zone-boundary point k = (0, 0, 1). Here k is in the reciprocal axes of the conventional cell."]}, "run_times": {"this_calculation": ["The learned potential PET-OMat, first guess at the structure, which DFT may not use (60 atoms): 10 s on 4 vCPUs (AMD EPYC).", "VASP, r²SCAN single point, 2 runs (60 atoms): 16 min (4 k-points, spin-polarised, light settings) and 41 min (3×3×3 k-mesh) on 16 vCPUs (AMD EPYC).", "The learned potential PET-OMat, finite-difference Hessian to precondition DFT's relaxation (60 atoms): 18 s on 4 vCPUs (AMD EPYC).", "VASP, r²SCAN relaxation (60 atoms, 4 k-points, 8 steps): 82 min on 16 vCPUs (AMD EPYC).", "VASP, r²SCAN single point with band energies (60 atoms, 8 k-points, bands at 78 k-points): 3.5 h on 16 vCPUs (Intel Xeon).", "Together these used 93 vCPU-hours."]}}